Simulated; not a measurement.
{"formula": "GeTaSe4", "space_group": "C2/m", "property": "optical response and colour of a metal", "method": {"name": "r²SCAN+rVV10", "program": "dft", "known_error": "In our tests on 21 metals, its reflectance near 633 nm missed the measured one by 4 percentage points in the median, but by 19 to 28 in copper, TiN and AuAl₂, and in an earlier test by 38 in VN."}, "notes": ["The spectrum is that of independent particles, without local fields or spin–orbit coupling. The free electrons' damping isn't calculated, but taken as 0.1 eV. The transitions between bands are smeared by 0.1 eV, and their lifetimes, which would smooth peaks and dips, are left out.", "A reflectance is a flat surface's at normal incidence, and the colour is that of its mirror reflection in daylight. They and ε are means over polarisations. The film is free-standing and has that mean ε, and the sunlight is AM1.5G. The sphere is far smaller than the wavelength, and a value for a range is a mean over photon energy.", "Local fields would change ε most for light polarised perpendicular to its layers.", "The lowest plasmon is taken as the first energy at which ε₁ rises through zero with an ε₂ under 2, or under 5 if that zero is sharp. The strongest peak of energy loss can lie far higher. Over 8 eV ε₁ often grazes zero, so the plasmon can be many eV wide, and another zero could have counted. Its energy hasn't been tested against measurement."], "structure": {"cell": {"a": 13.704, "b": 3.56, "c": 6.54, "beta": 118.34}, "sites": [["Ge", "2a", 0, 0, 0], ["Ta", "2d", 0, 0.5, 0.5], ["Se", "4i", 0.1259, 0, 0.4585], ["Se", "4i", 0.3767, 0, 0.0558]], "relaxed_in": "r²SCAN+rVV10", "starting_structure": "a calculated one from the Alexandria database"}, "values": {"unscreened_plasma_energy_of_free_electrons_eV": 3.0, "least_unscreened_plasma_energy_over_polarisations_eV": 1.27, "polarisation_of_plasmon_and_onset": "in the direction in which the crystal conducts best", "lowest_plasmon_eV": 19.79, "interband_onset_eV": null, "reflectance_percent": {"450 nm": 34, "550 nm": 36, "633 nm": 39, "650 nm": 39}, "permittivity_at_633_nm": {"ε1": 4.1, "ε2": 8.8}, "interband_ε2": {"0.5 eV": 17, "0.75 eV": 8.4, "1 eV": 13, "1.25 eV": 20, "1.5 eV": 13, "2 eV": 8.9, "3 eV": 6.9, "5 eV": 12}, "colour_CIELAB": {"L*": 68, "a*": 1, "b*": 3, "C*": 3}, "sunlight_absorbed_by_an_opaque_piece_percent": 59, "daylight_through_a_10_nm_film_percent": 45, "width_of_hyperbolic_range_eV": 0.1, "absorption_of_a_small_sphere_in_water_um2_per_um3": {"400 to 700 nm": 17, "700 to 1350 nm": 5.9}, "mean_interband_ε2_from_800_to_2500_nm": 14}, "ground_state": {"method": "r²SCAN+rVV10", "program": "dft", "energy_above_hull_meV_per_atom": 58, "magnetic_order": "none"}, "notes_on_the_results": {"notes": ["The free electrons' plasma energy is 3.00 eV (3.7 along b, 3.4 at 5° from c and 1.3 nearly perpendicular to the bc plane). The plasmon is given for light polarised in the direction in which the crystal conducts best. That polarisation's ε₁ first rises through zero at 1.00 eV, but with an ε₂ of 15 that is too damped to count as a plasmon. The lowest zero that is sharp, or has little loss, is the plasmon at 19.79 eV.", "Up to 8 eV, the mean ε₂ of the transitions between bands has local peaks of 19 at 0.4 eV, 20 at 1.2 eV and 15 at 5.4 eV. For light polarised in the direction in which the crystal conducts best, the ε₂ of the transitions between bands is already over 1 at 0.3 eV, the lowest energy that is looked at, so no onset is given. A clear window, in which it stays under 1 just above the plasmon, is looked for only where the plasmon lies under 5 eV.", "At 633 nm, by axis, ε is −0.96 + 13i at 5° from c, 2.1 + 9.7i along b and 11 + 4.0i nearly perpendicular to the bc plane. Depending on the polarisation, the reflectance runs from 30 to 48%, a contrast of 17 points by the unrounded values.", "Between 0.5 and 5 eV, a small sphere of it in water absorbs with its most prominent peak at 3.20 eV, where its cross-section for each volume is 26 μm² per μm³ and ε is 1.5 + 5.3i for the polarisation that absorbs most. The sphere's plasmon needs ε₁ near −3.5 and a small ε₂.", "From 0.46 eV to 0.56 eV the crystal is hyperbolic: ε₁ is negative for one polarisation and positive for another, and in both larger in size than ε₂. The loss matters least at 0.52 eV, where ε is −16 + 11i at 6° from c and 6.3 + 4.2i nearly perpendicular to the bc plane. Its lower end is set by the positive ε₁, and just beyond it ε is 5.0 + 5.1i nearly perpendicular to the bc plane. Its upper end is set by the negative ε₁, and just beyond it ε is −8.4 + 8.6i at 7° from c."]}, "run_times": {"this_property": ["r²SCAN+rVV10 single point with independent-particle optics (6 atoms, 432 k-points, 92 bands, k·p interpolation between the k-points): 2.5 min on 4 vCPUs (Intel Xeon)."]}}